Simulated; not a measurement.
{"formula": "Ag2GaSbSe4", "space_group": "I-4", "property": "relaxed structure and formation energy", "method": {"name": "r²SCAN+rVV10", "program": "dft"}, "notes": ["A learned potential took the relaxation's first steps, and DFT finished it. No distortion of lower symmetry was looked for, except any that an order of spins or orbitals brings, so the crystal may be unstable against one.", "The values with spin–orbit coupling rest on a further run, with no atom moved. All the others leave it out.", "The hull is built from a list of measured and predicted phases of these elements, in the same method. Most of those were relaxed by a learned potential and then loosely by DFT, which in a few left the potential's cell as it was.", "In our tests the cohesive energies of 22 transition metals missed by 0.4 eV per atom on average, and a compound carries its elements' errors in proportion.", "A label such as Ag1 counts that element's sites, in the structure's order.", "Our list of phases has no other structure of this formula, so none was compared.", "r²SCAN+rVV10 puts Cu's and Ag's filled d levels too high, so such a compound's gap is typically 0.6 to 1.1 eV too narrow, and can close."], "values": {"formation_energy_eV_per_atom": -0.248, "energy_above_hull_meV_per_atom": 125, "cohesive_energy_eV_per_atom": 3.12, "band_gap_eV": 0.96, "gap_is_direct": false, "least_direct_gap_eV": 1.34, "density_g_per_cm3": 5.47, "volume_Å3_per_atom": 27.43, "magnetic_order": "none", "formation_energy_with_spin_orbit_eV_per_atom": -0.244, "band_gap_with_spin_orbit_eV": 0.91, "least_direct_gap_with_spin_orbit_eV": 1.22, "dimensions_of_bonding": 3, "is_polar": false, "nearest_neighbours_Å": {"Ga–Se": 2.41, "Ag–Se": 2.63, "Sb–Se": 2.77}, "neighbours": {"Ag1": "4 Se at 2.66 Å [AgSe₄ tetrahedron, angles 105 to 119°]", "Ag2": "4 Se at 2.63 Å [AgSe₄ tetrahedron, angles 103 to 113°]", "Ga": "4 Se at 2.41 Å [GaSe₄ tetrahedron]", "Sb": "4 Se at 2.77 Å [SbSe₄ tetrahedron]", "Se": "1 Ga at 2.41 Å, 2 Ag at 2.63 and 2.66 Å and 1 Sb at 2.77 Å"}, "lowest_mixture_of_other_formulas": [{"formula": "AgGaSe2", "space_group": "I-42d", "share_of_atoms": 0.5, "formation_energy_eV_per_atom": -0.515, "structure_is_from": "the Materials Project"}, {"formula": "AgSbSe2", "space_group": "C2/c", "share_of_atoms": 0.5, "formation_energy_eV_per_atom": -0.231, "structure_is_by_analogy": true}], "energy_above_that_mixture_meV_per_atom": 125}, "structure": {"cell": {"a": 6.054, "c": 11.974}, "sites": [["Ag", "2a", 0, 0, 0], ["Ag", "2c", 0, 0.5, 0.25], ["Ga", "2b", 0, 0, 0.5], ["Sb", "2d", 0, 0.5, 0.75], ["Se", "8g", 0.2224, 0.2441, 0.3869]], "relaxed_in": "r²SCAN+rVV10", "before_relaxation": {"source": "a calculated one from the Alexandria database", "space_group": "I-4", "cell": {"a": 6.155, "c": 12.127}, "sites": [["Ag", "2a", 0, 0, 0], ["Ag", "2c", 0, 0.5, 0.25], ["Ga", "2b", 0, 0, 0.5], ["Sb", "2d", 0, 0.5, 0.75], ["Se", "8g", 0.2243, 0.2431, 0.3859]]}}, "notes_on_the_results": {"notes": ["Through its 4 Se, each Ag shares corners with 4 Ag (Ag–Se–Ag 107°), 4 Ga and 4 Sb. Through its 4 Se, Ga shares corners with 8 Ag and 4 Sb. Through its 4 Se, Sb shares corners with 8 Ag and 4 Ga.", "The formation energy is relative to fcc Ag, α-Ga, rhombohedral Sb and trigonal Se.", "No moments survive from a start with parallel spins.", "The band gap is indirect, from a point near k = (0.05, 0.34, 0) to the zone-boundary point k = (0.5, 0.5, 0). The least direct gap lies at a point near k = (0.02, 0.21, 1). Here k is in the reciprocal axes of the conventional cell."], "on_the_method": {"known_error": "On compounds with a large volume per atom in our tests, it missed measured formation enthalpies by 0.06 eV per atom and volumes by 1.7% on average. Its competing phases and elements may have used any of our builds. Put on one zero, their energies agreed within 0.13 meV per atom in nine of ten, but about one magnetic run in fifty ended in another state."}}, "run_times": {"relaxation_and_ground_state": ["The learned potential PET-MAD, first guess at the structure, which DFT may not use (8 atoms): 13 s on 4 vCPUs (AMD EPYC).", "r²SCAN+rVV10 single point, 3 runs (8 atoms): from 7 s (32 k-points) to 16 s (200 k-points) on 4 vCPUs (AMD EPYC), summing to 38 s.", "r²SCAN+rVV10 relaxation (8 atoms, 4×4×4 k-mesh, 5 steps): 18 s on 4 vCPUs (AMD EPYC).", "r²SCAN+rVV10 single point with band energies, 3 runs (8 atoms, 4×4×4 k-mesh): from 17 s (bands at 30 k-points) to 22 s (bands at 64 k-points) on 4 vCPUs (AMD EPYC), summing to 57 s.", "r²SCAN+rVV10+SOC single point with band energies (8 atoms, 32 k-points, bands at 11 k-points): 9 s on 16 vCPUs (AMD EPYC).", "Together these used 11 vCPU-minutes."]}}